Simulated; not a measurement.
{"formula": "Mg4PtBi", "space_group": "C2/c", "property": "electric field gradients and quadrupole couplings", "method": {"name": "r²SCAN", "program": "dft", "known_error": "These runs use's own PAW data, which differ from the ground state's."}, "notes": ["Spin–orbit coupling is left out, which can move the gradients at and beside Pt and Bi. In our tests it moved some heavy elements' by next to nothing, and Bi's in Bi₂Se₃ by over half.", "We haven't compared a gradient at Pt with measurement, so the known error doesn't cover it."], "caution": "Some of these results are doubtful; see the notes after them.", "structure": {"cell": {"a": 8.069, "b": 12.751, "c": 5.604, "beta": 106.13}, "sites": [["Mg", "8f", 0.1069, 0.1648, 0.0442], ["Mg", "8f", 0.2247, 0.4292, 0.386], ["Pt", "4e", 0, 0.0015, 0.25], ["Bi", "4e", 0, 0.6374, 0.25]], "relaxed_in": "r²SCAN", "starting_structure": "a calculated one from the Alexandria database"}, "values": {"sites": {"Mg1": {"Vzz_1e21_V_per_m2": 1.56, "asymmetry": 0.86, "isotope": "25Mg", "quadrupole_coupling_size_MHz": 7.52, "highest_NQR_line_MHz": 2.04}, "Mg2": {"Vzz_1e21_V_per_m2": 1.63, "asymmetry": 0.82, "isotope": "25Mg", "quadrupole_coupling_size_MHz": 7.87, "highest_NQR_line_MHz": 2.14}, "Pt": {"Vzz_1e21_V_per_m2": -30.0, "asymmetry": 0.25}, "Bi": {"Vzz_1e21_V_per_m2": 21.8, "asymmetry": 0.97, "isotope": "209Bi", "quadrupole_coupling_size_MHz": 222, "highest_NQR_line_MHz": 34.0}}}, "ground_state": {"method": "r²SCAN", "program": "dft", "energy_above_hull_meV_per_atom": 78, "magnetic_order": "none"}, "notes_on_the_results": {"notes": ["The gradients are for atoms at rest. Vzz is the tensor's principal value of largest size. A coupling is the size of eQVzz/h, for the isotope's tabulated quadrupole moment Q (Stone, IAEA, INDC(NDS)-0833, 2021, and for Bi arXiv:2503.19488). A site's number counts its element's sites in the structure's order.", "By Löwdin's projections in the DFT code, Bi's p orbital along the axis of Vzz holds 1.55 electrons, and the two across it 1.59 each on average. These counts move charge from anions to cations, so they compare only between sites with like neighbours, and to about 0.03 electron. In our tests an imbalance of under 0.2 electron followed the gradient poorly.", "The gradient at Pt is what is left of large parts that cancel.", "At Mg1, Mg2 and Pt, a coarser mesh of k-points may change the gradient by up to a quarter, or by 0.04 × 10²¹ V/m² where it is small.", "Where the asymmetry is near 1, Vzz's sign and axis say little."]}, "run_times": {"this_property": ["r²SCAN single point with electric field gradients (12 atoms, 768 k-points): 1.8 min on 4 vCPUs (Intel Xeon).", "r²SCAN single point with electric field gradients on a coarser k-mesh as a check (12 atoms, 360 k-points): 50 s on 4 vCPUs (Intel Xeon).", "r²SCAN single point (12 atoms, 360 k-points): 21 s on 16 vCPUs (AMD EPYC).", "Together these used 16 vCPU-minutes."]}}